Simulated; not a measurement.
{"formula": "Mn2CrSe6", "space_group": "C2/m", "property": "plasma frequency and Fermi velocity", "method": {"name": "r²SCAN+rVV10", "program": "The DFT code and BoltzTraP2 26.3.1", "known_error": "In our tests on 28 metals, its plasma frequencies missed the measured ones by 13% in the median and were mostly too high, most of all in the magnets Fe and FeSn, at 1.7 and 2.6 times the measured."}, "notes": ["BoltzTraP2 interpolated the bands from 326 irreducible k-points. The sums over the Fermi surface are at 300 K, without spin–orbit coupling. The plasma frequency is Drude's, unscreened. All electrons are taken to have one mean free path λ, which isn't calculated. Correlations that make electrons heavier are left out.", "These are the figures of the magnetic order that is given, and can change much with that order.", "The remaining notes are on the crystal's structure and ground state.", "Without a U, r²SCAN+rVV10 can turn an insulating sulfide or selenide with moments into a metal, as r²SCAN did GaV₄S₈ in our tests, though most such metals had no gap in HSE06 either.", "r²SCAN+rVV10 can give a metal moments that are too large, or that the real one lacks, and can choose the wrong order."], "structure": {"cell": {"a": 15.509, "b": 3.52, "c": 7.261, "beta": 104.95}, "sites": [["Mn", "4i", 0.3341, 0, 0.6675], ["Cr", "2a", 0, 0, 0], ["Se", "4i", 0.1669, 0, 0.0946], ["Se", "4i", 0.168, 0, 0.5726], ["Se", "4i", 0.4981, 0, 0.7542]], "relaxed_in": "r²SCAN+rVV10", "starting_structure": "a calculated one from the Alexandria database"}, "values": {"plasma_frequency_eV": 2.16, "rms_fermi_velocity_1e5_m_per_s": 3.77, "resistivity_times_mean_free_path_1e-16_ohm_m2": 42.6, "lowest_plasma_frequency_eV": 1.52, "highest_plasma_frequency_eV": 2.71, "resistivity_times_mean_free_path_along_best_axis_1e-16_ohm_m2": 26.2, "resistivity_times_mean_free_path_along_worst_axis_1e-16_ohm_m2": 89.4, "spin_polarisation_of_current_percent": 27}, "ground_state": {"method": "r²SCAN+rVV10", "program": "dft", "energy_above_hull_meV_per_atom": 7, "magnetic_order": "ferromagnetic"}, "notes_on_the_results": {"notes": ["The plasma frequency is 2.71 eV along b, 2.07 at 19° from [101] and 1.52 at 21° from [10−1], with a root mean square of 2.16.", "The resistivity times λ is 26.2 × 10⁻¹⁶ Ω m² along b, 47.4 at 19° from [101] and 89.4 at 22° from [10−1], with a harmonic mean of 42.6.", "The mean plasma frequency is 1.72 eV for the majority spin and 1.30 eV for the minority spin, which add in squares. In these sums the two spins have 0.19 and 0.07 states per eV and atom, with root-mean-square velocities of 3.53 and 4.34 × 10⁵ m/s. With one relaxation time, the current's spin polarisation is 27%, in favour of the majority spin."]}, "run_times": {"this_property": ["r²SCAN+rVV10 single point with band energies, 3 runs (9 atoms, 640 k-points, spin-polarised): from 44 s (bands at 326 k-points) to 56 s (bands at 128 k-points) on 16 vCPUs (AMD EPYC), summing to 2.6 min.", "BoltzTraP2, band interpolation and Boltzmann transport, 2 runs (9 atoms): 4 s (9 bands, 128 irreducible k-points) and 4 s (10 bands, 326 irreducible k-points) on 4 vCPUs (Intel Xeon).", "Together these used 42 vCPU-minutes."]}}